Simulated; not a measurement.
{"formula": "Hf2Zr2Co2In5", "space_group": "P2/m", "property": "magnetic ground state among collinear orders", "method": {"name": "r²SCAN", "program": "dft", "known_error": "On metals of V to Ni other than oxides and halides in our tests, it told rightly whether a magnet has a net moment or is an antiferromagnet in 82 of 96, made strong magnets' net moments 14% too large on average, and gave moments to 13 of 22 that have no magnetic order. Its competing phases and elements may have used any of our builds. Put on one zero, their energies agreed within 0.13 meV per atom in nine of ten, but about one magnetic run in fifty ended in another state."}, "notes": ["The moments are spins alone, and a site's is that within a sphere whose radius is about 0.4 of its atom's shortest bond.", "The values with spin–orbit coupling rest on a further run, with no atom moved and the spins started along c. All the others leave it out.", "r²SCAN puts the magnetic metals Cr, Fe and Co too low in energy beside many of their compounds, so one that has been made can seem unstable, most of all where that element is among its competing phases.", "Plain r²SCAN's moments in the antiferromagnetic metals that we tested were about right where the measured ones are large, but 1 to 2 μB too high where those are about 2 μB or less. Plain r²SCAN also gives moments, small or large, to many metals that have no magnetic order."], "caution": "Some of these results are doubtful; see the notes after them.", "values": {"magnetic_order": "antiferromagnetic", "kind_of_order_is_decided_in_this_method": true, "net_moment_μB_per_formula_unit": 0.0, "site_moments_μB": {"Zr": [0.05, -0.05], "Co": [0.98, -0.98]}, "with_spin_orbit": {"sizes_of_spin_moments_μB": {"Co": 0.97}}, "without_it_on_the_same_k_points": {"sizes_of_spin_moments_μB": {"Co": 0.98}}, "list_of_orders": [{"order": "the ground state's order (spins opposed in all of the Co–Co pairs at 2.61 Å, none at 6.83 Å, none at 6.97 Å and all at 7.00 Å)", "energy_meV_per_magnetic_atom": -29}, {"order": "spins opposed in all of the Co–Co pairs at 2.61 Å, all at 6.83 Å, none at 6.97 Å and all at 7.00 Å", "energy_meV_per_magnetic_atom": -24}, {"order": "spins opposed in all of the Co–Co pairs at 2.61 Å, none at 6.83 Å, all at 6.97 Å and all at 7.00 Å", "energy_meV_per_magnetic_atom": -23}, {"order": "spins opposed in all of the Co–Co pairs at 2.61 Å, all at 6.83 Å, all at 6.97 Å and all at 7.00 Å", "energy_meV_per_magnetic_atom": -22}, {"order": "parallel spins (0.7 μB on Co)", "energy_meV_per_magnetic_atom": 0}]}, "structure": {"cell": {"a": 7.5, "b": 3.243, "c": 9.102, "beta": 94.26}, "sites": [["Hf", "2m", 0.3012, 0, 0.5608], ["Zr", "2m", 0.3162, 0, 0.1534], ["Co", "2n", 0.4249, 0.5, 0.3663], ["In", "1b", 0, 0.5, 0], ["In", "2n", 0.04, 0.5, 0.3332], ["In", "2n", 0.3408, 0.5, 0.8561]], "relaxed_in": "r²SCAN", "starting_structure": "a calculated one, made by putting other elements into a structure from the Materials Project or the Crystallography Open Database and relaxing it with the learned potential PET-OMat"}, "ground_state": {"method": "r²SCAN", "program": "dft", "energy_above_hull_meV_per_atom": 1}, "notes_on_the_results": {"notes": ["By their coarse meshes of k-points, the list's energies can be several meV off.", "Spins are opposed in all of the Co–Co pairs at 2.60 Å and in none at 3.24 Å. The spins form (101) layers 2.3 to 3.2 Å apart, two up and two down.", "This is the lowest state found from 17 collinear starts. The list's distances and energies, per Co, are from rougher runs with fewer k-points, on the structure relaxed from parallel spins. With the two compared states relaxed and with the full k-points, this state lies 27 meV per Co below parallel spins. The list leaves out further states, from −3.0 up."]}}